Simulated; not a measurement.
{"formula": "Sr3Ca2", "space_group": "R-3m", "property": "orbital make-up of the electronic states", "method": {"name": "r²SCAN, with Löwdin's projections of the states", "program": "our DFT code", "known_error": "In our tests on 61 crystals, our DFT code and VASP agreed within 0.05 eV on a centre and 1 point on a share nine times in ten, but another choice of orbitals often changes a share by 10 to 60% of itself, and typically moves a centre by 0.1 eV, or by 0.3 for an early metal's d and 0.7 for a metal's p."}, "notes": ["Our DFT code projects the states on free atoms' orbitals, made orthogonal by Löwdin's method, and our own script averages over energy, so counts and shares are approximate."], "caution": "The crystal's structure or ground state is in some doubt; see the notes after the results.", "structure": {"cell": {"a": 4.152, "c": 51.553}, "sites": [["Sr", "3a", 0, 0, 0], ["Sr", "6c", 0, 0, 0.2018], ["Ca", "6c", 0, 0, 0.3992]], "relaxed_in": "r²SCAN", "starting_structure": "a calculated one from the Alexandria database"}, "values": {"shares_at_the_fermi_level_percent": null}, "ground_state": {"method": "r²SCAN", "program": "our DFT code", "energy_above_hull_meV_per_atom": 21, "magnetic_order": "antiferromagnetic"}, "notes_on_the_results": {"notes": ["This analysis names no shell of its elements.", "A run for this analysis departs from the ground state's: a moment differs by 0.18 μB. So one of the two isn't converged, or they are in different states. For that reason its figures, which follow, don't count as the crystal's values. States at the Fermi level, per eV and per atom of each element: Sr 4d 0.697 and Ca 3d 0.450. So the states there are 52% Sr 4d, 22% Ca 3d and 25% in other orbitals. The d shells of Sr and Ca are wide enough to take in part of their neighbours' states, so their shares can be too high. All the states, of both spins, per eV and atom: 0.800 at the Fermi level. Below it they average 1.135 over 0.3 eV and 0.840 over 1.5 eV, and above it 1.141 and 1.734. Averaged over about 0.1 eV, the curve that gives those means has 1.434 at its own Fermi level, so the figures at the Fermi level depend much on how the states are smeared and sampled. Within 1.5 eV of the Fermi level, and averaged over about 0.1 eV, that density is highest (2.49) at +0.95 eV. It is lowest (0.56) at the lower end of that range.", "The remaining notes are on the crystal's structure and ground state.", "Only some starts reach its moments, and DFT often gives such a metal moments that the real one lacks, so this one's may not be real."]}, "run_times": {"this_property": ["Our DFT code, r²SCAN single point with density of states, 3 runs (10 atoms, 18×18×18 k-mesh for the density of states, spin-polarised): from 6.1 min (10×10×10 k-mesh) to 8.4 min (15×15×15 k-mesh) on 16 vCPUs (AMD EPYC), summing to 21 min.", "Our DFT code, r²SCAN single point with density of states (10 atoms, 15×15×15 k-mesh, 18×18×18 k-mesh for the density of states, spin-polarised): 11 min on 32 vCPUs (Intel Xeon).", "Together these used 12 vCPU-hours."]}}